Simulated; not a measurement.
{"formula": "Zr11Os4", "space_group": "Fm-3m", "property": "orbital make-up of the electronic states", "method": {"name": "r²SCAN, with Löwdin's projections of the states", "program": "our DFT code", "known_error": "In our tests on 61 crystals, our DFT code and VASP agreed within 0.05 eV on a centre and 1 point on a share nine times in ten, but another choice of orbitals often changes a share by 10 to 60% of itself, and typically moves a centre by 0.1 eV, or by 0.3 for an early metal's d and 0.7 for a metal's p."}, "notes": ["Our DFT code projects the states on free atoms' orbitals, made orthogonal by Löwdin's method, and our own script averages over energy, so counts and shares are approximate.", "A shell's centre is the mean energy of the middle 80% of its filled states, over all its element's atoms, and its marks are the means around their 10% and 90% points. Its count includes its share of the bonds, so a formally empty shell has one too.", "Energies are from the Fermi level, and states are counted down to −12 eV, or −17 for Zr 4d. A shell may have gaps between its marks, so its centre is a mean and needn't be a level. Weight in a distant band can pull a mark far out, and the centre too.", "Densities of states are of both spins, and are converged to about 5%, except beside narrow peaks and in dips. Those at the Fermi level are averaged over about 0.1 eV, so beside a steep edge they take in its tail.", "The rest of the states lies in shells that aren't named, such as most elements' outer s, or in no orbital, as between the atoms. Most metals' empty p shells aren't projected on, so their neighbours' counts and shares take in part of that weight.", "These states are calculated without spin–orbit coupling, which would split Os 5d."], "caution": "The crystal's structure or ground state is in some doubt; see the notes after the results.", "structure": {"cell": {"a": 13.474}, "sites": [["Zr", "24e", 0.2, 0, 0], ["Zr", "32f", 0.163, 0.163, 0.163], ["Zr", "32f", 0.3833, 0.3833, 0.3833], ["Os", "4a", 0, 0, 0], ["Os", "4b", 0.5, 0.5, 0.5], ["Os", "24d", 0, 0.25, 0.25]], "relaxed_in": "r²SCAN", "starting_structure": "a calculated one from the Materials Project"}, "values": {"filled_shells": {"Zr 4d": {"electrons_per_atom": 3.0, "centre_eV": -1.94, "lower_mark_eV": -3.9, "upper_mark_eV": -0.3}, "Os 5d": {"electrons_per_atom": 7.0, "centre_eV": -2.68, "lower_mark_eV": -3.7, "upper_mark_eV": -1.4}}, "states_at_the_fermi_level_per_eV_per_atom": 0.8, "mean_states_per_eV_per_atom_in_ranges_from_the_fermi_level": {"−1.5 to 0 eV": 0.93, "−0.3 to 0 eV": 1.01, "0 to 0.3 eV": 0.86, "0 to 1.5 eV": 0.89}, "shares_at_the_fermi_level_percent": {"Zr 4d": 76, "Os 5d": 10, "the rest": 14}, "states_at_the_fermi_level_per_eV_per_atom_of_its_element": {"Zr 4d": 0.83, "Os 5d": 0.31}}, "ground_state": {"method": "r²SCAN", "program": "our DFT code", "energy_above_hull_meV_per_atom": 6, "magnetic_order": "ferrimagnetic", "kind_of_order_is_decided_in_this_method": false}, "notes_on_the_results": {"notes": ["Within 1.5 eV of the Fermi level the density of states, per eV and atom and averaged over about 0.1 eV, is highest (1.18) at −0.30 eV. Within 1.5 eV of the Fermi level it is lowest (0.53) at −0.65 eV.", "The remaining notes are on the crystal's structure and ground state.", "The magnetic order is undecided, since the lowest states are too close to rank with confidence. DFT often gives a metal weak moments that the real one lacks, so this one's may not be real."]}, "run_times": {"this_property": ["Our DFT code, r²SCAN single point with density of states (30 atoms, 5×5×5 k-mesh, 9×9×9 k-mesh for the density of states, spin-polarised): 1.7 min on 16 vCPUs (AMD EPYC)."]}}